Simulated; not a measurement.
{"formula": "KGaThBr6", "space_group": "P-31c", "property": "refractive index and optical absorption", "method": {"name": "r²SCAN+rVV10 by independent particles, moved to HSE06's gap, without excitons, local fields, phonons or spin–orbit coupling", "program": "dft", "known_error": "In our tests on 54 crystals with direct gaps over 1.2 eV, it missed the refractive index measured below the gap by 3% on average, while Abbe numbers were about a quarter too high, and absorption near the edge was often only half the measured."}, "notes": ["The onsets rest on HSE06's gap, which is too narrow in such halides, and leave out excitons, which lower a real edge and so take back part of that error. In our tests on five, that gap lay from 1.5 eV under the measured edge of absorption to 0.3 above it.", "Coordinates of k are in the reciprocal axes of the conventional cell.", "The remaining notes are on the crystal's structure and ground state.", "The gap of a halide in r²SCAN+rVV10 is typically 25 to 35% too narrow, by our tests.", "With spin–orbit coupling a gap in r²SCAN+rVV10 is usually too narrow, so it needn't be nearer the real one than the gap without."], "caution": "Some of these results are doubtful; see the notes after them.", "values": {"refractive_index_at_long_wavelengths": 1.84, "electronic_permittivity": 3.37, "refractive_index_at_589_nm": 1.89, "refractive_index_at_589_nm_by_polarisation": {"across c": 1.91, "along c": 1.84}, "birefringence_at_long_wavelengths": 0.057, "birefringence_at_589_nm": 0.068, "abbe_number": 24, "onset_of_direct_absorption_at_1_per_μm_eV": 4.52, "onset_above_band_gap_eV": 0.02, "onset_of_direct_absorption_at_10_per_μm_eV": 4.66, "direct_absorption_at_589_nm_per_μm": 0, "efficiency_of_an_ideal_solar_cell_0.5_μm_thick_by_direct_absorption_percent": 0.0}, "structure": {"cell": {"a": 7.727, "c": 13.105}, "sites": [["K", "2b", 0, 0, 0], ["Ga", "2c", "1/3", "2/3", 0.25], ["Th", "2d", "2/3", "1/3", 0.25], ["Br", "12i", 0.0224, 0.3714, 0.6271]], "relaxed_in": "r²SCAN+rVV10", "starting_structure": "a calculated one from the Alexandria database"}, "ground_state": {"method": "r²SCAN+rVV10", "program": "dft", "energy_above_hull_meV_per_atom": 74, "magnetic_order": "none"}, "notes_on_the_results": {"notes": ["Every transition is moved up by 1.00 eV, which makes the least direct gap 4.50 eV, as in HSE06. That is also its band gap.", "The transition across r²SCAN+rVV10's least direct gap, at a point near k = (0.37, 0, 0), is forbidden or nearly so: its Kane energy 2|p|²/m is under 0.01 eV. The first transition at that point whose mean Kane energy is 1 eV or more lies 0.65 eV higher.", "Some polarisation reaches 1 per μm at 4.51 eV, and at 4.62 eV all of them do, a spread of 0.11 eV. By axis, it is first reached at 4.51 eV across c and 4.60 eV along c. In between, the strongest absorption falls back to 0.24 per μm, at 4.58 eV.", "Up to 12 eV, the mean ε₂, smoothed by 0.1 eV, has peaks of 4.2 at 5.2 eV, 5.6 at 6.2 eV, 6.4 at 7.5 eV and 4.7 at 9.4 eV.", "Spin–orbit coupling, which is left out, narrows the least direct gap by 0.07 eV, and may move the onsets by as much."]}, "run_times": {"this_property": ["HSE06 single point with band energies (18 atoms, 12 k-points, bands at 4 k-points): 30 s on 16 vCPUs (AMD EPYC).", "r²SCAN+rVV10 single point with independent-particle optics (18 atoms, 48 k-points, 214 bands, k·p interpolation between the k-points): 77 s on 4 vCPUs (AMD EPYC).", "r²SCAN+rVV10 single point with independent-particle optics (18 atoms, 48 k-points, 1 k-point for the optics, 69 empty bands): 95 s on 4 vCPUs (Intel Xeon).", "Together these used 19 vCPU-minutes."]}}